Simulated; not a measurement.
{"formula": "Cu3O2(SO4)", "space_group": "P2_1", "property": "Bader charges", "method": {"name": "r²SCAN+U (U = 3 eV on Cu), with Bader's analysis of the density", "program": "our DFT code", "known_error": "In our tests on over 100 crystals, our DFT code's and VASP's mean charges of an element differed by 0.01 e in the median, and by about 0.3 e at most, in perchlorates, where our DFT code's match a calculation with all the electrons."}, "notes": ["Sites are numbered by element in the order of the structure's list, and are given only where an element's atoms differ by 0.05 e or more.", "A Bader charge is not an oxidation state: in a salt it's usually smaller, and in an alloy it also counts how the atoms share the space.", "Our own script averages the atoms' charges, and gives any maximum of the density on a bond between two like atoms of a non-metal or metalloid to those atoms.", "The remaining notes are on the crystal's structure and ground state.", "In our tests on ten oxides and oxychlorides of divalent Cu, the gap in r²SCAN with a U missed measured ones by 0.4 eV on average, and was from 1.0 too narrow to 0.4 too wide.", "r²SCAN+U can choose the wrong magnetic order, or give one to a crystal that really has none."], "values": {"mean_charges_e": {"Cu": 1.22, "S": 4.04, "O": -1.29}, "charges_of_unlike_sites_e": {"Cu1": 1.18, "Cu2": 1.24, "Cu3": 1.25, "O1": -1.35, "O2": -1.08, "O3": -1.1, "O4": -1.4, "O5": -1.37, "O6": -1.41}, "mean_basin_volumes_Å3": {"Cu": 10.5, "S": 3.4, "O": 12.7}}, "structure": {"cell": {"a": 6.213, "b": 5.168, "c": 7.09, "beta": 102.35}, "sites": [["Cu", "2a", 0.0474, 0, 0.4677], ["Cu", "2a", 0.1292, 0.9587, 0.8593], ["Cu", "2a", 0.3931, 0.4821, 0.7009], ["S", "2a", 0.341, 0.5178, 0.1582], ["O", "2a", 0.124, 0.6158, 0.0368], ["O", "2a", 0.1405, 0.2418, 0.6794], ["O", "2a", 0.1788, 0.7418, 0.6536], ["O", "2a", 0.3073, 0.2602, 0.2367], ["O", "2a", 0.4082, 0.7018, 0.3221], ["O", "2a", 0.4993, 0.0134, 0.966]], "relaxed_in": "r²SCAN+U (U = 3 eV on Cu)", "starting_structure": "a calculated one from the Alexandria database"}, "ground_state": {"method": "r²SCAN+U", "program": "our DFT code", "energy_above_hull_meV_per_atom": 79, "magnetic_order": "antiferromagnetic"}, "notes_on_the_results": {"notes": ["The remaining notes are on the crystal's structure and ground state.", "The crystal's relaxation began in space group Cmc2_1 with 20 atoms in the primitive cell, and didn't keep that symmetry."]}, "run_times": {"this_property": ["Our DFT code, r²SCAN+U single point with Bader charges (40 atoms, 105 k-points, spin-polarised): 2.1 min on 16 vCPUs (AMD EPYC)."]}}